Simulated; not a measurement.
{"formula": "C14H14N4O6", "space_group": "P-1", "property": "band gap", "method": {"name": "HSE06, without phonons or spin–orbit coupling, but for the values that name the coupling", "program": "dft", "known_error": ""}, "notes": ["Coordinates of k are in the reciprocal axes of the conventional cell."], "values": {"band_gap_eV": 2.61, "gap_type": "direct", "valence_top_at": "zone-boundary point k = (0.5, 0, 0.5)", "conduction_bottom_at": "zone-boundary point k = (0.5, 0, 0.5)", "least_direct_gap_eV": 2.61, "band_gap_with_spin_orbit_eV": 2.61}, "structure": {"cell": {"a": 6.405, "b": 6.596, "c": 8.953, "alpha": 89.12, "beta": 85.43, "gamma": 64.46}, "sites": [["C", "2i", 0.0415, 0.161, 0.2564], ["C", "2i", 0.0273, 0.5822, 0.5394], ["C", "2i", 0.0989, 0.3132, 0.3265], ["C", "2i", 0.137, 0.8815, 0.6749], ["C", "2i", 0.2562, 0.7705, 0.5419], ["C", "2i", 0.4, 0.3506, -0.0048], ["C", "2i", 0.5085, 0.5723, 0.144], ["H", "2i", 0.1292, 0.0782, 0.1509], ["H", "2i", 0.2395, 0.3507, 0.2805], ["H", "2i", 0.2142, 0.4604, 1.0202], ["H", "2i", 0.3267, 0.6881, 0.1743], ["H", "2i", 0.3969, 0.8029, 0.4893], ["H", "2i", 0.4222, 0.1786, -0.02], ["H", "2i", 0.3898, 0.4361, 0.7622], ["O", "2i", 0.09, 0.142, 0.8576], ["O", "2i", 0.3618, 0.0748, 0.6791], ["O", "2i", 0.525, 0.3524, 0.1197], ["N", "2i", 0.2019, 0.6233, 0.4755], ["N", "2i", 0.2012, 0.0433, 0.7422]], "relaxed_in": "r²SCAN+rVV10", "starting_structure": "a measured one from the Crystallography Open Database"}, "ground_state": {"method": "r²SCAN+rVV10", "program": "dft", "energy_above_hull_meV_per_atom": 429, "band_gap_eV": 1.49, "magnetic_order": "none"}, "notes_on_the_results": {"notes": ["Spin–orbit coupling doesn't change the gap in r²SCAN on this structure, and so is taken not to change HSE06's.", "The remaining notes are on the crystal's structure and ground state.", "Its volume ends 7% smaller than in the measured structure from which it began. The calculation leaves out thermal and zero-point expansion."]}, "run_times": {"this_property": ["HSE06 single point with band energies (38 atoms, 48 k-points, bands at 4 k-points): 36 s on 32 vCPUs (Intel Xeon).", "r²SCAN single point, 2 runs (38 atoms): 10 s (32 k-points) and 20 s (144 k-points) on 16 vCPUs (Intel Xeon).", "r²SCAN single point with band energies, 2 runs (38 atoms, 32 k-points): 10 s (bands at 131 k-points) and 10 s (bands at 45 k-points) on 16 vCPUs.", "r²SCAN+SOC single point with band energies (38 atoms, 32 k-points, with a search for the band edges over many further k-points): 27 s on 16 vCPUs (Intel Xeon).", "Together these used 40 vCPU-minutes.", "Of these, the runs added for a study of the band edges with spin–orbit coupling (methods run: r²SCAN, r²SCAN+SOC) used 21 vCPU-minutes.", "A calculation may also rest on runs that weren't added for it."]}}